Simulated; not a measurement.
{"formula": "Sr2PtSbO6", "space_group": "C2/m", "property": "a calculation that gave no result", "of": {"calculation": "magnetocrystalline anisotropy", "settings": {"functional": "r2SCAN", "self-consistent": false}}, "method": {"name": "magnetocrystalline anisotropy, for the crystal as relaxed in r²SCAN", "program": "dft"}, "notes": ["The remaining notes are on the crystal's structure and ground state.", "With spin–orbit coupling a gap in r²SCAN is usually too narrow, so it needn't be nearer the real one than the gap without.", "The magnetic orders were compared without spin–orbit coupling, which is strong on Pt, and can change which is lowest.", "r²SCAN can choose the wrong magnetic order, or give one to a crystal that really has none."], "caution": "The crystal's structure or ground state is in some doubt; see the notes after the results.", "structure": {"cell": {"a": 11.077, "b": 5.426, "c": 4.98, "beta": 109.61}, "sites": [["Sr", "4i", 0.2324, 0, 0.7151], ["Pt", "2a", 0, 0, 0], ["Sb", "2d", 0, 0.5, 0.5], ["O", "4i", 0.3261, 0, 0.2334], ["O", "8j", 0.073, 0.2468, 0.2952]], "relaxed_in": "r²SCAN", "starting_structure": "a calculated one from the Alexandria database"}, "ground_state": {"method": "r²SCAN", "program": "dft", "energy_above_hull_meV_per_atom": 64, "magnetic_order": "antiferromagnetic"}, "notes_on_the_results": {"notes": ["The anisotropy is not settled, since second variation couldn't be solved, and self-consistent runs alone aren't made for an order of so low a symmetry. The finest k-mesh has 60 points, with a smearing of 0.05 eV.", "The remaining notes are on the crystal's structure and ground state.", "Without a U, the gap in r²SCAN of a compound with moments on an open d shell can be several times too narrow."]}, "run_times": {"this_calculation": ["r²SCAN single point with force-theorem magnetic anisotropy, stopped by an error (20 atoms, 60 k-points, spin-polarised): 53 s on 16 vCPUs (AMD EPYC).", "r²SCAN single point (20 atoms, 60 k-points, spin-polarised): 32 s on 16 vCPUs (AMD EPYC).", "pymatgen, Ewald sums of magnetic dipoles: 1 s on 4 vCPUs (AMD EPYC).", "Together these used 23 vCPU-minutes."]}}